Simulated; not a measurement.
{"property": "capture of carriers at a defect's level", "host": "β-Ga₂O₃", "formula": "Ga2O3", "space_group": "C2/m", "defect": "S on a site of O next to S on a site of O", "symbol": "S_O–S_O", "level": "(+3/+2)", "lies_on": "site 1 of O's 3 kinds (3 Ga at a mean 1.91 Å in the crystal) and site 1 of O's 3 kinds (3 Ga at a mean 1.91 Å in the crystal)", "series": ["Capture at the levels of S_O–S_O in β-Ga₂O₃", "Capture at the (+3/+2) level of S_O in β-Ga₂O₃, alone and with a neighbouring defect"], "method": "Every value is calculated by DFT, and not measured, in our plane-wave PAW DFT code. Each is under its method's name: the screened hybrid HSE06; DD-r²SCAN, which is r²SCAN with a share of 1/ε∞ = 0.265 of unscreened exact exchange; the middle-range hybrid HISS; or plain r²SCAN, whose gap is too narrow. The cell has 170 sites, on r²SCAN's lattice, with one mean-value k-point and smooth cutoffs centred on 510 eV (HSE06 and HISS) and 540 eV (DD-r²SCAN and r²SCAN). Each charge's start came from a search of many sites, shapes and spins in r²SCAN and HSE06, on an earlier build. HSE06 relaxed those starts. To find two states that a downhill path joins, one charge's structure is then given the other charge and relaxed. Each method relaxed both states at those spins, and followed each along the line through the minima, with closed shells kept unpolarised. Lower electronic states were searched for at both minima's structures, and not at the other points. The points take a looser SCF tolerance than the default, which moved a test's energy by under 0.2 meV. Where the carrier leaves its orbital on the defect, the difference of the two curves is extended as a straight line. Levels have Kumagai and Oba's correction (Phys. Rev. B 89, 195205), and count from that method's own band edges. The ions beyond the cell are added, as a second vibration that a point charge displaces, to the relaxation energies, Huang–Rhys factors, light, barriers and cross-sections. Cross-sections follow Alkauskas, Yan and Van de Walle (Phys. Rev. B 90, 075202), on each method's anharmonic curves. All take HSE06's electron–phonon coupling with the bands within 26 meV of the edge, uncorrected for the cell's charge, and a point charge's Sommerfeld factor at HSE06's harmonic mean mass. That analysis is by our own code. There is no spin–orbit coupling, dispersion term, vibrational entropy or narrowing of the gap by vibrations.", "lab_check": {"result": "This kind missed most of the marks that were set before it was compared with measurements. Only its levels passed. The figures are HSE06's, mostly for Si, Ge and GaN, and no gate oxide or silicon nitride was checked.", "levels": "Passed in HSE06 and DD-r²SCAN, and missed in the other two. 55 of 57 were found, and missed by 0.13 eV on average (10% of the gap), and by up to 0.67. DD-r²SCAN's missed by 0.13, HISS's by 0.18 and r²SCAN's by 0.28. Differences within a host missed by 0.14 eV, which is 90% of their mean size, though those over 0.2 eV had the right sign in 93% of pairs. The only three in oxides (Ga₂O₃ and ZnO) were all about 0.4 eV too shallow (34 to 71% of their depth). HSE06's gaps of GaN and AlN are 8% too narrow, and the other hybrids' 5 to 16% too wide. Oxides' gaps may be further off.", "relaxation_energies": "Missed. 20 were too large by 0.17 eV on average (53% of the measured mean), as an offset and not a factor, and the other hybrids' were larger still. In GaN about 0.07 eV of that comes from how the measured ones are defined. Changes within a host were good to 28%, and those over 0.1 eV had the right sign in 96% of pairs. Ten phonon energies were 37% too low, largely as they leave out the ions beyond the cell.", "light": "Missed. All 16 energies were too low, by 0.45 eV on average (17%; DD-r²SCAN's missed by 12% and HISS's by 11%) and by up to 1.3 in ZnO, though changes over 0.2 eV within a host all had the right sign. Ten widths in GaN were within 11% on average, but their order was unreliable.", "cross_sections": "Missed badly. 30 of 44 got a value. The 16 that release under three times their relaxation energy were off by a median factor of 10, and by up to 10⁵. The other 14 were off by a median factor of about 6,000, and by up to 10¹⁰ or more, nearly all too low, as were all 7 at attractive centres.", "barriers": "Missed. The cross-sections' own had a value for only 11, which missed by 0.02 eV on average, or as much as their size. Of the 16 classical barriers on the curves, 8 were under 0.1 eV, and the rest were 0.12 to 2.3 eV. So a high barrier or a small cross-section here doesn't show that the real capture is slow."}, "known_error": "A random sample, of 69 levels of 25 defects, was repeated in HSE06 in a cell about twice as large, at one k-point. In gaps over 2 eV the levels moved by 0.3% of the gap on average, the relaxation energies by 1.5% of their mean and the barriers by 5% of theirs. In narrower gaps those were 1.3%, 7% and 27%, the last mostly in a few cases. Cross-sections typically moved under twofold, but at worst by over 10⁵ (in Ge). By the later, fuller set of those repeats, about one in nine distances between the minima, and one in seven Huang–Rhys factors, moved by 10% or more. Searching 26 crossings in all coordinates changed their barriers by about 20% of their mean, and lowered 5 by over 0.1 eV. In a small cell, VASP's HSE06 repeated 172 sums of the two relaxation energies to 0.3% of their mean in the wider gaps, and to 0.5% in the narrower. In one more it ended in another electronic state, and was 55% higher. A barrier that rests on an extended curve is rough. Searching 61 defects again, with three times the random moves, found a lower state at 7 of their 183 stable charges (4%).", "definitions": "Q is the mass-weighted distance along the straight line from the higher charge's minimum (x = 0) to the lower's (x = 1). A charge's relaxation energy is its energy at the other's structure above its own minimum. Its phonon energy is from the cell's curvature along Q about that minimum, and its Huang–Rhys factor counts the phonons in its relaxation. A barrier on the curves is the least classical energy at which the two states meet, with the carrier at its band's edge. Tunnelling or a crossing off the line can make a real activation energy far lower, and a repulsive centre's field adds to it. Marcus's is (released − λ)²/4λ, for the mean relaxation energy λ, where the two are within twofold. A capture is inverted if it releases more than the final charge's relaxation energy. Light's energies are vertical ones, between the level and that band's edge. They're given where they lie in the gap and both charges keep the carrier on the defect, and don't show that it glows. A width is at half height, for a Gaussian. It takes one vibration along the line for all those in the cell, and so is narrower than they would give wherever soft and stiff ones both take part. A cross-section is for direct capture by many phonons alone, into one final structure, and is the coefficient over √(3kT/m), with the density-of-states mass. It leaves out capture through excited or hydrogen-like states, other vibrations, Auger capture and light, so a real one can be far larger. The carrier is taken to be in its band, though many oxides trap holes by themselves. A host's atom between the sites, with an empty site beside it, has sometimes just swung aside by about 1 Å, with its bonds whole. A small v is a vacancy.", "notes_with_values_in_HSE06_unless_they_name_another_method": ["In this host HSE06 traps a hole with no defect, about 0.24 eV from its band's edge. So a defect binds one only by as much as its level is deeper than that.", "Some of these results are doubtful; see the notes after them."], "band_gap_eV": {"HSE06": 4.21, "DD-r²SCAN": 5.54, "HISS": 5.39, "r²SCAN": 3.02}, "level_above_valence_band_eV": {"HSE06": 0.42, "DD-r²SCAN": 1.03, "HISS": 0.88, "r²SCAN": -0.26}, "distance_between_the_minima_u½Å": {"HSE06": 2.82, "DD-r²SCAN": 2.79, "HISS": 2.74, "r²SCAN": 2.51}, "longest_move_of_an_atom_Å": {"HSE06": 0.17, "DD-r²SCAN": 0.17, "HISS": 0.16, "r²SCAN": 0.15}, "part_of_each_relaxation_energy_from_ions_beyond_the_cell_eV": 0.3, "states": [{"charge": 3, "net_spin_μB": 1, "structure_in_HSE06": "One S lies 0.61 Å from a 3-fold site of O, with 1 S at 1.95 Å, 3 Ga at 2.37 to 2.74 Å and 6 O at 2.85 to 2.99 Å. One S lies 0.61 Å from a 3-fold site of O, with 1 S at 1.95 Å, 3 Ga at 2.37 to 2.74 Å and 6 O at 2.85 to 2.99 Å. Those two atoms are 1.95 Å apart.", "relaxation_is_a_rough_one_from_an_extended_curve_in": "r²SCAN", "relaxation_energy_eV": {"HSE06": 0.86, "DD-r²SCAN": 0.94, "HISS": 0.97, "r²SCAN": 0.71}, "phonon_energy_meV": {"HSE06": 25, "DD-r²SCAN": 26, "HISS": 28, "r²SCAN": 23}, "Huang_Rhys_factor": {"HSE06": 27.0, "DD-r²SCAN": 28.0, "HISS": 28.0, "r²SCAN": 21.0}}, {"charge": 2, "net_spin_μB": 0, "structure_in_HSE06": "One S lies 0.55 Å from a 3-fold site of O, with 1 S at 2.04 Å, 3 Ga at 2.27 to 2.63 Å and 2 O at 2.91 Å. One S lies 0.55 Å from a 3-fold site of O, with 1 S at 2.04 Å, 3 Ga at 2.27 to 2.63 Å and 2 O at 2.91 Å. Those two atoms are 2.04 Å apart.", "relaxation_energy_eV": {"HSE06": 0.98, "DD-r²SCAN": 1.04, "HISS": 1.06, "r²SCAN": 0.84}, "phonon_energy_meV": {"HSE06": 28, "DD-r²SCAN": 29, "HISS": 30, "r²SCAN": 27}, "Huang_Rhys_factor": {"HSE06": 29.0, "DD-r²SCAN": 30.0, "HISS": 29.0, "r²SCAN": 24.0}}], "electron_capture": {"reaction": "S_O–S_O(+3) + e⁻ → S_O–S_O(+2)", "centre": "attractive", "energy_released_eV": {"HSE06": 3.79, "DD-r²SCAN": 4.51, "HISS": 4.51, "r²SCAN": 3.28}, "barrier_on_the_curves_eV": {"DD-r²SCAN": "over 2.5", "HISS": "over 2.5"}, "Marcus's_barrier_eV": {"HSE06": 2.22, "DD-r²SCAN": "over 2.5", "HISS": "over 2.5", "r²SCAN": 2.02}, "emitted_light_eV": {"HSE06": 2.8, "DD-r²SCAN": 3.47, "HISS": 3.45, "r²SCAN": 2.44}, "its_width_at_0_K_eV": {"HSE06": 0.49, "DD-r²SCAN": 0.5, "HISS": 0.51, "r²SCAN": 0.47}, "absorbed_light_that_frees_the_carrier_eV": {"DD-r²SCAN": 5.44}, "doubts_on_the_cross_section": "In HSE06 the capture releases over three times its relaxation energy, where one vibration gives far too little, and other routes usually take over. An attractive centre often captures much faster through its hydrogen-like states.", "direct_multiphonon_cross_section_at_300_K_cm²": {"HSE06": "under 1e-24", "DD-r²SCAN": "under 1e-24", "HISS": "under 1e-24", "r²SCAN": "under 1e-24"}, "in_HSE06": {"coupling_eV_per_u½Å": 0.0067, "coupling_taken_at": "S_O–S_O(+2)", "Sommerfeld_factor_at_300_K": 23.0}}, "hole_capture": {"reaction": "S_O–S_O(+2) + h⁺ → S_O–S_O(+3)", "centre": "repulsive", "energy_released_eV": {"HSE06": 0.42, "DD-r²SCAN": 1.03, "HISS": 0.88, "r²SCAN": -0.26}, "barrier_on_the_curves_eV": {"HSE06": 0.06, "DD-r²SCAN": 0.0, "HISS": 0.0}, "Marcus's_barrier_eV": {"HSE06": 0.07, "DD-r²SCAN": 0.0, "HISS": 0.0, "r²SCAN": 0.34}, "emitted_light_eV": {"DD-r²SCAN": 0.1}, "absorbed_light_that_frees_the_carrier_eV": {"HSE06": 1.41, "DD-r²SCAN": 2.08, "HISS": 1.94, "r²SCAN": 0.58}, "doubts_on_the_cross_section": "A point charge overstates the repulsion of so heavy or weakly screened a carrier.", "direct_multiphonon_cross_section_at_300_K_cm²": {"HSE06": 1.7e-24, "DD-r²SCAN": 1.8e-23, "HISS": 1.5e-23, "r²SCAN": "under 1e-24"}, "its_range_among_the_hybrids_in_decades": 1.0, "in_HSE06": {"coupling_eV_per_u½Å": 0.013, "coupling_taken_at": "S_O–S_O(+3)", "Sommerfeld_factor_at_300_K": 2.8e-09, "coefficient_at_300_K_cm³_per_s": 1e-17, "cross_section_cm²": {"150 K": "under 1e-24", "450 K": 3.8e-23}}}, "agreement_between_methods": {"the_level_lies": {"in the gap's lower half": "HSE06, DD-r²SCAN and HISS", "outside the gap": "r²SCAN"}, "the_lower_barrier_on_the_curves_is": {"the hole's": "HSE06, DD-r²SCAN, HISS and r²SCAN"}, "the_electron's_capture_is": {"inverted": "HSE06, DD-r²SCAN, HISS and r²SCAN"}, "the_hole's_capture_is": {"not inverted": "HSE06, HISS and r²SCAN", "inverted": "DD-r²SCAN"}, "range_of_λ_among_the_hybrids_as_percent_of_its_mean": 10}, "atoms_in_HSE06": {"orbital_that_takes_the_carrier": "By Löwdin's projections at x = 0.5 and one k-point, which can make like atoms differ, it has 33% on S1 (mostly p) and 33% on S2 (mostly p), and 2% on the half of the atoms that is furthest from the defect.", "bonds_and_near_distances_that_change_most_Å_from_+3_to_+2": ["Ga5–S1 2.737 → 2.628", "Ga6–S2 2.737 → 2.628", "Ga2–S1 2.372 → 2.270", "Ga4–S1 2.465 → 2.364", "Ga3–S2 2.465 → 2.364", "Ga1–S2 2.371 → 2.270"], "columns": "atom | place at x = 0, in Å from the defect's middle | move to x = 1, in Å | moments at x = 0 and 1, in μB | Bader charges likewise", "nearest_atoms": ["S1 | -0.78 0.54 0.24 | -0.01 0.02 0.08 | 0.34 0.00 | -0.29 -0.53", "S2 | 0.78 -0.54 -0.24 | 0.01 -0.02 -0.08 | 0.34 0.00 | -0.29 -0.53", "Ga1 | 1.90 -0.76 1.84 | -0.04 0.03 -0.17 | 0.01 0.00 | 1.92 1.89", "Ga2 | -1.90 0.76 -1.84 | 0.04 -0.03 0.17 | 0.01 0.00 | 1.92 1.89", "Ga3 | 1.66 0.93 -2.01 | -0.01 0.00 0.07 | 0.01 0.00 | 1.99 1.98", "Ga4 | -1.65 -0.93 2.01 | 0.01 0.00 -0.07 | 0.01 0.00 | 1.99 1.98", "Ga5 | -1.62 2.45 2.01 | 0.04 -0.01 -0.03 | 0.01 0.00 | 2.00 2.00", "Ga6 | 1.62 -2.45 -2.01 | -0.04 0.01 0.03 | 0.01 0.00 | 2.00 2.00"]}, "curves_in_HSE06": {"columns": "x | Q in u½Å | the cell's energy in eV above its own minimum, of S_O–S_O(+3) | of S_O–S_O(+2). Brackets mark a point that the curve leaves out, as one charge's electrons are changing their state there or before it, and a dash one that wasn't obtained.", "points": ["-2.11 | -5.96 | 2.604 | 6.123", "-1.55 | -4.38 | 1.402 | 4.205", "-1.02 | -2.87 | 0.601 | 2.680", "-0.49 | -1.39 | 0.141 | 1.498", "0.00 | 0.00 | 0.000 | 0.687", "0.25 | 0.70 | 0.035 | 0.392", "0.50 | 1.41 | 0.142 | 0.176", "0.75 | 2.11 | 0.319 | 0.045", "1.00 | 2.82 | 0.564 | 0.000", "1.45 | 4.07 | (1.109) | 0.146", "1.90 | 5.35 | – | 0.610", "2.35 | 6.62 | – | 1.409", "2.81 | 7.93 | – | 2.607"]}, "host_crystal": {"primitive_cell_Å": ["0.0000 3.0398 0.0000", "-1.3888 0.0000 5.6410", "6.1283 -1.5199 0.0022"], "supercell_matrix": [[-2, -2, -1], [-4, 1, 0], [1, -1, -2]], "nearest_image_Å": 12.6, "means_over_directions_in_r²SCAN": {"optical_permittivity": 3.78, "static_permittivity": 11.0, "mean_longitudinal_optical_phonon_meV": 80}, "masses_of_one_band_and_valley_in_HSE06": {"electron": {"density_of_states": 0.27, "harmonic_mean": 0.27}, "hole": {"density_of_states": 3.7, "harmonic_mean": 3.6}}}, "notes_on_the_results": {"notes_with_values_in_HSE06_unless_they_name_another_method": ["S_O–S_O(+3) is never the lowest charge (a negative U), by at least 0.29 eV: +4 and +2 are equal at 0.71 eV from the valence band's edge, though their lowest states and its own aren't all on one kind of site.", "In r²SCAN the level lies outside the gap, so one of the two charges would give up its carrier to a band."]}, "run_times": ["HSE06 relaxation and search for lower electronic states in our DFT code, 3 runs (170 atoms): 20 to 25 s each on one H100.", "HSE06 in our DFT code: both charges' relaxations, the points of both curves, and the searches for lower electronic states (170 atoms): 193 s on one H100.", "HSE06 relaxation of the perfect supercell, and band edges in the primitive cell, in our DFT code (170 atoms): 19 s on one H200.", "HSE06 electron–phonon couplings with the band edges in our DFT code (170 atoms): 172 s on one H100.", "DD-r²SCAN in our DFT code: both charges' relaxations, the points of both curves, and the searches for lower electronic states (170 atoms): 253 s on one H100.", "DD-r²SCAN relaxation of the perfect supercell, and band edges in the primitive cell, in our DFT code (170 atoms): 17 s on one H200.", "HISS in our DFT code: both charges' relaxations, the points of both curves, and the searches for lower electronic states (170 atoms): 235 s on one H100.", "HISS relaxation of the perfect supercell, and band edges in the primitive cell, in our DFT code (170 atoms): 51 s on one H200.", "r²SCAN in our DFT code: both charges' relaxations, the points of both curves, and the searches for lower electronic states (170 atoms): 950 s on 32 vCPUs (Intel Xeon 6975P-C).", "r²SCAN relaxation of the perfect supercell, and band edges in the primitive cell, in our DFT code (170 atoms): 20 s on 32 vCPUs (AMD EPYC)."]}